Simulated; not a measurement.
{"formula": "GeSb2Se4", "space_group": "R3m", "property": "Raman spectrum", "method": {"name": "harmonic modes at Γ, from force constants by displacements in r²SCAN+rVV10, and Born charges and Raman tensors by perturbation theory in r²SCAN, with Placzek's formula for a powder's areas at 532 nm and 300 K, off resonance", "program": "The DFT code, with our own scripts for the modes, their symmetries and their areas", "known_error": "In our tests on 40 insulators, half of 110 measured Raman lines were met within 1.4%, and nine in ten within 7%."}, "notes": ["Strongest means of largest area. Widths aren't calculated, and a narrow line may stand taller.", "Only a few kinds of bond are examined in naming a mode's motion, so it may also stretch others.", "Polar modes are given at their transverse frequencies, with only the Raman area that is scattered within about 15 cm⁻¹ of those. Their longitudinal and oblique waves scatter at other frequencies, and are left out of the lines, the total and the shares.", "The values leave out spin–orbit coupling.", "The remaining notes are on the crystal's structure and ground state.", "With spin–orbit coupling a gap in r²SCAN+rVV10 is usually too narrow, so it needn't be nearer the real one than the gap without."], "caution": "Some of these results are doubtful; see the notes after them.", "structure": {"cell": {"a": 3.984, "c": 39.616}, "sites": [["Ge", "3a", 0, 0, 0], ["Sb", "3a", 0, 0, 0.1416], ["Sb", "3a", 0, 0, 0.5708], ["Se", "3a", 0, 0, 0.2777], ["Se", "3a", 0, 0, 0.4358], ["Se", "3a", 0, 0, 0.6987], ["Se", "3a", 0, 0, 0.8572]], "relaxed_in": "r²SCAN+rVV10", "starting_structure": "a calculated one, made by putting other elements into a structure from the Materials Project or the Crystallography Open Database and relaxing it with the learned potential PET-OMat"}, "values": {"lines_allowed_by_symmetry": 12, "strongest_line_cm-1": null, "strongest_line_percent_of_area": null, "strongest_line_efficiency_1e-9_per_cm_per_sr": null, "total_efficiency_1e-9_per_cm_per_sr": null, "lines": [{"frequency_cm-1": 37, "symmetry": "E", "area_percent_of_strongest": null, "kinetic_energy_and_motion": "Se 38%, Ge 36%, Sb 26%"}, {"frequency_cm-1": 50, "symmetry": "E", "area_percent_of_strongest": null, "kinetic_energy_and_motion": "Sb 73%, Se 27%"}, {"frequency_cm-1": 55, "symmetry": "A1", "area_percent_of_strongest": null, "kinetic_energy_and_motion": "Se 53%, Ge 33%"}, {"frequency_cm-1": 83, "symmetry": "A1", "area_percent_of_strongest": null, "kinetic_energy_and_motion": "Se 51%, Sb 49%"}, {"frequency_cm-1": 92, "symmetry": "E", "area_percent_of_strongest": null, "kinetic_energy_and_motion": "Se 59%, Sb 34%; stretches Sb–Se"}, {"frequency_cm-1": 128, "symmetry": "E", "area_percent_of_strongest": null, "kinetic_energy_and_motion": "Se 85%; stretches Sb–Se"}, {"frequency_cm-1": 136, "symmetry": "E", "area_percent_of_strongest": null, "kinetic_energy_and_motion": "Se 86%; stretches Sb–Se"}, {"frequency_cm-1": 151, "symmetry": "A1", "area_percent_of_strongest": null, "kinetic_energy_and_motion": "Se 97%; stretches Sb–Se"}, {"frequency_cm-1": 156, "symmetry": "E", "area_percent_of_strongest": null, "kinetic_energy_and_motion": "Se 55%, Ge 43%; stretches Ge–Se"}, {"frequency_cm-1": 191, "symmetry": "A1", "area_percent_of_strongest": null, "kinetic_energy_and_motion": "Se 52%, Sb 41%; stretches Sb–Se"}, {"frequency_cm-1": 213, "symmetry": "A1", "area_percent_of_strongest": null, "kinetic_energy_and_motion": "Se 51%, Sb 49%; stretches Sb–Se"}, {"frequency_cm-1": 217, "symmetry": "A1", "area_percent_of_strongest": null, "kinetic_energy_and_motion": "Ge 48%, Se 46%; stretches Ge–Se"}], "optical_modes_by_where_symmetry_allows_them": {"Raman and infrared": "6A1 + 6E"}, "mean_electronic_permittivity": null}, "ground_state": {"method": "r²SCAN+rVV10", "program": "dft", "energy_above_hull_meV_per_atom": 45, "magnetic_order": "none"}, "notes_on_the_results": {"notes": ["In r²SCAN+rVV10 the crystal has almost no gap, so any laser would be in resonance.", "In r²SCAN+rVV10 the least direct gap is only 0.27 eV, under our limit of 0.3 eV, below which the response to a field may not be converged.", "In r²SCAN+rVV10 the least direct gap is only 0.27 eV, under our limit of 0.7 eV, below which a response of third order depends strongly on the gap, and may not be converged. So the lines' areas, the permittivity and any longitudinal frequency are unsettled, and nothing that rests on them counts as a value.", "Its lines under 50 cm⁻¹ aren't counted among the strongest, in the shares or in the efficiencies. They lie close to the laser's own line, and their areas go nearly as the inverse square of an unsure frequency. As calculated, and in percent of the strongest line above 50 cm⁻¹, the area is 12 at 37 cm⁻¹.", "By the unsettled areas, the line of largest area above 50 cm⁻¹, at 128 cm⁻¹ and of symmetry E, has an efficiency of 1928216 × 10⁻⁹ per cm and steradian, and 44% of the area of all the transverse lines above 50 cm⁻¹. Together, they have 4345343 × 10⁻⁹ per cm and steradian.", "For the three strongest lines above 50 cm⁻¹ by the unsettled areas, the sites with at least 15% of the kinetic energy are: Se1 (56%) and Se4 (25%) in the E line at 128 cm⁻¹; Se2 (58%) and Se4 (28%) in the E line at 136 cm⁻¹; Ge (48%) and Se3 (40%) in the A1 line at 217 cm⁻¹. An element's sites are numbered in the structure's order.", "With a least direct gap of only 0.27 eV in r²SCAN+rVV10, the Raman strengths are rough, and in our test a gap of 1.2 eV gave ZnO the wrong strongest line. They grow fast as a gap narrows, so any error in the gap shows in them, and a laser of 2.33 eV that is near the real gap, or above it, gives other strengths, by resonance.", "A separate calculation of its harmonic spectrum, by frozen waves, found no imaginary mode at its own wavevectors.", "The remaining notes are on the crystal's structure and ground state.", "Another structure of this formula, one from OQMD in space group R-3m, lies 15 meV per atom below the crystal.", "In r²SCAN+rVV10, a gap as narrow as this crystal's is often half the real one, or less."]}, "run_times": {"this_property": ["r²SCAN+rVV10 finite-difference Γ-point phonons with their ground state, 2 runs (7 atoms): 69 s (256 k-points) and 3.4 min (1,024 k-points) on 16 vCPUs (AMD EPYC).", "r²SCAN DFPT permittivity and Born charges with their ground state (7 atoms, 256 k-points, 2,312-point k-mesh for the density and further k-points of its own for the field's response): 3.7 min on 16 vCPUs (AMD EPYC).", "r²SCAN DFPT Raman tensors and χ⁽²⁾ with their ground state (7 atoms, 64 k-points, 5,488-point k-mesh for the density and further k-points of its own for the field's response): 39 min on 16 vCPUs (AMD EPYC).", "Together these used 12 vCPU-hours."]}}